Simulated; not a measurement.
{"formula": "FeNiAs", "space_group": "Pm", "property": "relaxed structure and formation energy", "method": {"name": "r²SCAN", "program": "dft", "known_error": "On magnetic metals in our tests, it missed measured formation enthalpies by 0.08 eV per atom and volumes by 2% on average. Its competing phases and elements may have used any of our builds. Put on one zero, their energies agreed within 0.13 meV per atom in nine of ten, but about one magnetic run in fifty ended in another state."}, "notes": ["The hull is built from a list of measured and predicted phases of these elements, in the same method. Most of those were relaxed by a learned potential and then loosely by DFT, which in a few left the potential's cell as it was.", "In our tests the cohesive energies of 22 transition metals missed by 0.4 eV per atom on average, and a compound carries its elements' errors in proportion.", "A label such as Fe1 counts that element's sites, in the structure's order.", "r²SCAN puts the magnetic metals Cr, Fe and Co too low in energy beside many of their compounds, so one that has been made can seem unstable, most of all where that element is among its competing phases. In our tests, the formation energies of CoSb, Co₂P, Zr₂Co, HfCo₂, FeGe, FeSi and Cr₃Si lay about 0.1 to 0.2 eV per atom above measured ones, but those of Pt's alloys with Cr or Fe (CrPt₃, FePt, FePt₃ and Fe₃Pt) lay about as far below.", "r²SCAN can give a metal moments that are too large, or that the real one lacks, and can choose the wrong order."], "caution": "Some of these results are doubtful; see the notes after them.", "values": {"formation_energy_eV_per_atom": -0.131, "energy_above_hull_meV_per_atom": 73, "cohesive_energy_eV_per_atom": 4.19, "band_gap_eV": 0.0, "states_at_fermi_level_per_eV_per_atom": 0.29, "unenhanced_sommerfeld_coefficient_mJ_per_K2_per_mol_of_atoms": 0.68, "density_g_per_cm3": 8.16, "volume_Å3_per_atom": 12.86, "magnetic_order": "antiferromagnetic", "kind_of_order_is_decided_in_this_method": true, "net_moment_μB_per_formula_unit": 0.0, "dimensions_of_bonding": 3, "is_polar": true, "nearest_neighbours_Å": {"Ni–As": 2.28, "Fe–As": 2.46}, "neighbours": {"Fe1": "5 As (1 at 2.48, 2 at 2.53 and 2 at 2.64 Å), 6 Ni (2 at 2.71, 2 at 2.86 and 2 at 2.89 Å) and 3 Fe (1 at 2.94, 1 at 3.14 and 1 at 3.17 Å)", "Fe2": "5 As (1 at 2.46, 2 at 2.52 and 2 at 2.67 Å), 6 Ni (2 at 2.77, 2 at 2.81 and 2 at 2.82 Å) and 1 Fe at 2.94 Å", "Fe3": "5 As (1 at 2.47, 2 at 2.56 and 2 at 2.62 Å), 6 Ni (2 at 2.76, 2 at 2.80 and 2 at 2.83 Å) and 4 Fe (1 at 3.14, 2 at 3.17 and 1 at 3.21 Å)", "Ni1, Ni2 and Ni3": "4 As at 2.28 to 2.38 Å, 2 Ni at 2.59 to 2.66 Å and 6 Fe at 2.71 to 2.89 Å [NiAs₄ tetrahedron, angles 98 to 116°]", "As1": "6 Ni (4 at 2.37 and 2 at 2.38 Å) and 3 Fe (1 at 2.46, 1 at 2.47 and 1 at 2.48 Å)", "As2": "3 Ni (1 at 2.28, 1 at 2.29 and 1 at 2.30 Å) and 6 Fe (2 at 2.56, 2 at 2.64 and 2 at 2.67 Å)", "As3": "3 Ni (1 at 2.30, 1 at 2.31 and 1 at 2.34 Å) and 6 Fe (2 at 2.52, 2 at 2.53 and 2 at 2.62 Å) [AsNi₃Fe₆ tricapped trigonal prism]"}, "lowest_mixture_of_other_formulas": [{"formula": "Ni11As8", "space_group": "P4_12_12", "share_of_atoms": 0.485, "formation_energy_eV_per_atom": -0.309, "structure_is_from": "the Materials Project"}, {"formula": "Fe14As", "space_group": "P-1", "share_of_atoms": 0.357, "formation_energy_eV_per_atom": -0.029, "structure_is_from": "our own calculations"}, {"formula": "NiAs2", "space_group": "Pnnm", "share_of_atoms": 0.158, "formation_energy_eV_per_atom": -0.28, "structure_is_from": "the Materials Project"}], "energy_above_that_mixture_meV_per_atom": 73}, "structure": {"cell": {"a": 5.995, "b": 3.665, "c": 6.039, "beta": 119.29}, "sites": [["Fe", "1a", 0, 0, 0], ["Fe", "1a", 0.1788, 0, 0.6258], ["Fe", "1a", 0.58, 0, 0.4178], ["Ni", "1b", 0.3412, 0.5, 0.0178], ["Ni", "1b", 0.582, 0.5, 0.7607], ["Ni", "1b", 0.8406, 0.5, 0.2664], ["As", "1a", 0.5954, 0, 0.0171], ["As", "1b", 0.2541, 0.5, 0.347], ["As", "1b", 0.9206, 0.5, 0.6806]], "relaxed_in": "r²SCAN", "before_relaxation": {"source": "a calculated one from the Open Quantum Materials Database", "space_group": "P-62m", "cell": {"a": 6.034, "c": 3.579}, "sites": [["Fe", "3f", 0.4099, 0, 0], ["Ni", "3g", 0.7479, 0, 0.5], ["As", "1a", 0, 0, 0], ["As", "2d", "1/3", "2/3", 0.5]]}}, "notes_on_the_results": {"notes": ["A learned potential took the relaxation's first steps, and DFT finished it. Its relaxation looked for no distortion of lower symmetry, except any that an order of spins or orbitals brings. A separate calculation of its harmonic phonons, in the same method, gave an imaginary mode. That may mean that the crystal would distort at 0 K, but in a metal or a magnet it can also be only an error of that calculation. These values are for the structure as given.", "The states at the Fermi level are averaged over about 0.1 eV. Its bands overlap so little that this average may be what gives it most of them, so they and the Sommerfeld coefficient are only rough.", "The crystal's relaxation began in space group P-62m with 9 atoms in the primitive cell, and didn't keep that symmetry.", "Through its 5 As, each Fe shares edges with 6 Fe and 6 Ni, and corners with 10 Fe (Fe–As–Fe 116 to 141°) and 6 Ni. Through its 4 As, each Ni shares edges with 6 Fe and 2 Ni, and corners with 6 Fe and 10 Ni (Ni–As–Ni 100 to 145°).", "The formation energy is relative to ferromagnetic bcc Fe, ferromagnetic fcc Ni and black As (not its usual form).", "Another structure of this formula, one built by analogy with a form of MnNiAs, in space group P-62m, is level with the crystal, and has nearly the same volume.", "A non-collinear magnetic order, of which none was calculated, is likely to be lower.", "It has no gap, as the valence and conduction bands overlap, by at least 0.17 eV."]}, "run_times": {"relaxation_and_ground_state": ["r²SCAN single point, 7 runs (9 atoms): from 12 s (539 k-points, light settings) to 43 s (1,053 k-points, spin-polarised) on 4 vCPUs (AMD EPYC), summing to 2.8 min.", "r²SCAN single point, 11 runs (spin-polarised): from 12 s (9 atoms, 539 k-points, light settings) to 3.8 min (18 atoms, 700 k-points) on 16 vCPUs (AMD EPYC), summing to 9.5 min.", "r²SCAN relaxation, 4 runs (spin-polarised): from 16 s (9 atoms, 490 k-points, 4 steps) to 1.9 min (18 atoms, 160 k-points, 8 steps) on 16 vCPUs (AMD EPYC), summing to 3.1 min.", "r²SCAN single point with band energies, 3 runs (18 atoms, 700 k-points, spin-polarised): from 4.0 min (bands at 17 k-points) to 5.6 min (bands at 315 k-points) on 16 vCPUs (AMD EPYC), summing to 14 min.", "Together these used 7.3 vCPU-hours."]}}